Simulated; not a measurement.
{"formula": "Ce2(CN2)3", "space_group": "C2/m", "property": "magnetic ground state among collinear orders", "method": {"name": "r²SCAN", "program": "dft", "known_error": "On compounds of Ce, Yb and the actinides in our tests, it told rightly whether a magnet has a net moment or is an antiferromagnet in 29 of 41, and gave moments to 30 of 43 that have no magnetic order. Its competing phases and elements may have used any of our builds. Put on one zero, their energies agreed within 0.13 meV per atom in nine of ten, but about one magnetic run in fifty ended in another state."}, "notes": ["The moments are spins alone, and a site's is that within a sphere whose radius is about 0.4 of its atom's shortest bond.", "r²SCAN leaves the 4f electron of trivalent Ce at the Fermi level, which can make an insulator a metal. A partly filled 4f shell has several states in r²SCAN, and a calculation can end in one that is up to 0.1 eV per atom above the lowest.", "Beside the open 4f shell of trivalent Ce, Eu or Yb, the gap in r²SCAN usually opens at the 4f levels, and was 4 to 8 times too narrow in our tests on five oxides.", "The moment on Ce is the spin alone, without the orbital moment, which opposes the spin and is usually larger."], "caution": "Some of these results are doubtful; see the notes after them.", "structure": {"cell": {"a": 14.964, "b": 4.029, "c": 5.341, "beta": 96.51}, "sites": [["Ce", "4i", 0.1353, 0, 0.5739], ["C", "2a", 0, 0, 0], ["C", "4i", 0.3283, 0, 0.9058], ["N", "4i", 0.0108, 0, 0.2308], ["N", "4i", 0.311, 0, 0.6732], ["N", "4i", 0.3425, 0, 0.1338]], "relaxed_in": "r²SCAN", "starting_structure": "a calculated one from the Materials Project"}, "values": {"magnetic_order": "ferromagnetic", "kind_of_order_is_decided_in_this_method": false, "net_moment_μB_per_formula_unit": 2.0, "magnetisation_T": 0.15, "site_moments_μB": {"Ce": 0.95}, "list_of_orders": [{"order": "spins opposed in 2/3 of the Ce–Ce pairs at 4.03 Å, half at 4.13 Å and none at 5.34 Å", "energy_meV_per_magnetic_atom": 0.0}, {"order": "parallel spins", "energy_meV_per_magnetic_atom": 0}, {"order": "spins opposed in 2/3 of the Ce–Ce pairs at 4.03 Å, half at 4.13 Å and all at 5.34 Å", "energy_meV_per_magnetic_atom": 0.2}, {"order": "spins opposed in all of the Ce–Ce pairs at 4.03 Å, half at 4.13 Å and all at 5.34 Å", "energy_meV_per_magnetic_atom": 0.2}]}, "ground_state": {"method": "r²SCAN", "program": "dft", "energy_above_hull_meV_per_atom": null}, "notes_on_the_results": {"notes": ["By their coarse meshes of k-points, the list's energies can be several meV off.", "The lowest orders that were compared lie within 1 meV per magnetic atom of each other, so in this method the crystal would order only below about 10 K, if at all, unless other pairs of spins couple more strongly.", "The magnetic order is undecided, since the lowest states are too close to rank with confidence. One of them has opposed spins and no net moment, and the values are for another.", "This is the lowest state found from 13 collinear starts. The list's distances and energies, per Ce, are from rougher runs with fewer k-points, on the structure relaxed from parallel spins. With the full k-points, and relaxed only where that promised a gain, the best other state lies within 0.1 meV per Ce of it. The gap depends on the order: in r²SCAN and on the same k-points, another state, with opposed spins and no net moment, has a gap that is 0.08 eV wider. In the rougher runs, an opposed order at +0.2 meV per Ce has a gap in r²SCAN that is 0.20 eV wider than parallel spins'. The list leaves out further states.", "The f electrons can settle in several states here, and a plain start needn't reach the lowest. So after a first relaxation and search of the magnetic orders, the DFT code searched for it, on coarse settings and with no symmetry imposed. The r²SCAN structure and order were then found again, starting from that search's orbitals. A lower state may still exist, as in a larger cell. The starts and orders that this record tells of are the second search's. Each search of the orbitals was also tried with a negligible U, of 10⁻⁶ eV, which can change where it ends. The crystal isn't compared with competing phases, since their orbitals weren't searched in that way."]}}